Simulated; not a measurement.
{"formula": "Na2PtSe2", "space_group": "Cmc2_1", "property": "surface energy and band edges", "of": {"face": "(0 1 0)", "termination": "Se, with Na at 0.51 Å beneath it as cut"}, "method": {"name": "r²SCAN on a slab, with HSE06 for the band edges that are marked so", "program": "dft", "known_error": "In our tests on ten faces, ionisation energies were on average 0.4 eV off in HSE06 and 0.8 in r²SCAN, and up to 1.1 and 1.7 too low (MgO), and seven faces' affinities 0.3 and 0.4 eV off on average, and up to 0.9 and 1.2; the surface energy is untested."}, "notes": ["The band edges are the crystal's own, and leave out the face's states in the gap.", "The cut breaks 19.1 Na–Se (2.97 to 3.29 Å) bonds per nm², for the two new faces together.", "The slab is bare and stoichiometric. A learned potential (PET-OMat) chose its cut and starting positions, from which r²SCAN relaxed it, with its middle held. A reconstruction may have been missed.", "The values leave out spin–orbit coupling.", "The remaining notes are on the crystal's structure and ground state.", "The gap in r²SCAN is typically 20 to 30% too narrow, by our tests."], "values": {"surface_energy_J_per_m2": 0.51, "ionisation_energy_eV": 4.82, "electron_affinity_eV": 3.67, "ionisation_energy_hse06_eV": 5.3, "electron_affinity_hse06_eV": 3.47, "gap_at_face_eV": 0.62, "filled_surface_states_above_valence_top_eV": 0.53, "tensile_surface_stress_averaged_over_directions_N_per_m": 0.0, "outer_atoms_move_out_from_slab_middle_A": {"Se": 0.16}}, "structure": {"cell": {"a": 3.709, "b": 10.748, "c": 11.309}, "sites": [["Na", "4a", 0, 0.0618, 0], ["Na", "4a", 0, 0.3253, 0.2287], ["Pt", "4a", 0, 0.3632, 0.882], ["Se", "4a", 0, 0.0511, 0.2611], ["Se", "4a", 0, 0.2225, 0.503]], "relaxed_in": "r²SCAN", "starting_structure": "a calculated one from the Materials Project", "slab": {"atoms": 40, "thickness_A": 21.5, "surface_cell": {"a": 3.71, "b": 11.31, "gamma": 90.0}}}, "ground_state": {"method": "r²SCAN", "program": "dft", "energy_above_hull_meV_per_atom": 0, "magnetic_order": "none"}, "notes_on_the_results": {"notes": ["Another cut of this face gives 0.57 J/m².", "The remaining notes are on the crystal's structure and ground state.", "An estimate puts this formula's other structure higher. It rests on a stored DFT result in the DFT code's r²SCAN+rVV10, shifted by a fit to the scale of the DFT code's r²SCAN. Only the shift depends on a structure that a learned potential relaxed."]}, "run_times": {"this_property": ["The learned potential PET-OMat, first guess at the structure, which DFT may not use (10 atoms): 6 s on 4 vCPUs (AMD EPYC).", "The learned potential PET-OMat, screening and relaxations of candidate slabs, 3 runs (at most 128 atoms): from 53 s (1 face) to 3.8 min (13 faces) on 16 vCPUs, summing to 6.4 min.", "r²SCAN single point, 7 runs: from 30 s (10 atoms, 60 k-points) to 1.9 min (30 atoms, 10 k-points, cell with vacuum) on 4 vCPUs (Intel Xeon), summing to 7.9 min.", "r²SCAN single point, 10 runs: from 31 s (50 atoms, 12 k-points, cell with vacuum) to 9.5 min (100 atoms, 40 k-points, cell with vacuum) on 16 vCPUs, summing to 21 min.", "r²SCAN relaxation in a fixed cell, 4 runs (cell with vacuum): from 31 s (30 atoms, 10 k-points, 5 steps) to 2.1 min (40 atoms, 12 k-points, 5 steps) on 16 vCPUs (Intel Xeon), summing to 4.3 min.", "r²SCAN single point with band energies, 2 runs (40 atoms, 24 k-points, bands at 21 k-points, cell with vacuum): 85 s to 2.2 min each on 16 vCPUs (Intel Xeon).", "r²SCAN single point with band energies, 2 runs (10 atoms, bands at 1 k-point): 20 s (48 k-points) and 31 s (96 k-points) on 4 vCPUs (Intel Xeon).", "HSE06 single point with band energies (10 atoms, 96 k-points, bands at 4 k-points): 83 s on 16 vCPUs (Intel Xeon).", "HSE06 single point, 2 runs (30 atoms, 10 k-points, cell with vacuum): 1.9 to 3.6 min each on 16 vCPUs (Intel Xeon).", "Together these used 12 vCPU-hours.", "These runs were for 5 cuts of its faces together."]}}